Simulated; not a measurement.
{"formula": "LaB3O6", "space_group": "C2/c", "property": "point defect", "of": {"defect": "interstitial O"}, "method": {"name": "DD-RSH-CAM supercell at one k-point, with the atoms held where r²SCAN left them after a search in PBEsol, and corrected for its size", "program": "VASP 6.6.1, with our DFT code for the band gap and the permittivities, and pydefect 0.10.1 for the correction", "known_error": "This sort of defect wasn't checked systematically, but donors' levels deeper than 0.1 eV were 0.4 eV from measured ones on average, and anion vacancies' 0.2 eV."}, "notes": ["Charges from 0 to −2 were calculated, in a supercell of 80 atoms whose images lie 9.9 Å apart. There, at one mean-value k-point, away from Γ, VASP relaxed nine defect structures with PBEsol, and then, with r²SCAN, the best at each charge that the defect held. A relaxation stops, often at its first step in the second functional, once it is predicted to gain under 4 meV more in the first or 8 meV in the second, and that gain is counted. One that runs out of steps may have up to 50 meV left. The size correction (after Kumagai and Oba) uses a static permittivity of 8.1 to 9.5 by axis.", "Only its likeliest places were calculated, so a lower one may have been missed. Only the nearest neighbours are listed, so longer bonds may be left out.", "In our tests on nine oxides of Zn, Cd or main-group metals, DD-RSH-CAM's gap was always wider than the measured one, by 0.7 eV on average. So this gap may be too wide, and levels may lie nearer one edge or both than is given.", "The remaining notes are on the crystal's structure and ground state.", "The gap in r²SCAN is typically 20 to 30% too narrow, by our tests."], "caution": "Some of these results are doubtful; see the notes after them.", "structure": {"cell": {"a": 9.943, "b": 8.177, "c": 6.515, "beta": 127.09}, "sites": [["La", "4e", 0, 0.1994, 0.25], ["B", "4e", 0, 0.7784, 0.25], ["B", "8f", 0.2264, 0.4304, 0.08], ["O", "8f", 0.1029, 0.3123, 0.9893], ["O", "8f", 0.1062, 0.1142, 0.7163], ["O", "8f", 0.2012, 0.4162, 0.4957]], "relaxed_in": "r²SCAN", "starting_structure": "a measured one from the Crystallography Open Database"}, "values": {"host_band_gap_eV": 9.63, "stable_charges": [0, -2], "further_charges_may_be_stable": true, "transition_levels": [{"charges": "0/-2", "above_valence_band_eV": 3.73, "below_conduction_band_eV": 5.91}]}, "ground_state": {"method": "r²SCAN", "program": "our DFT code", "energy_above_hull_meV_per_atom": 7, "magnetic_order": "none"}, "notes_on_the_results": {"notes": ["VASP then ran DD-RSH-CAM on three of the defect's structures and on the perfect cell, with the atoms held. Those are the states that were stable in r²SCAN or might become so, and the hybrid hasn't tested any other charge. The valence-band top is the perfect cell's highest level, moved by r²SCAN's step from its k-point to the true top, and the gap of 9.6 eV is DD-RSH-CAM's by our DFT code. DD-RSH-CAM's share of exact exchange falls from 100% at short range to 32% at long range, which is the inverse of the crystal's electronic permittivity, and is half way between at 0.3 Å.", "As the Fermi level rises through the gap, the defect's charge goes from 0 to −2. (0/−2) lies 3.73 eV above the valence-band top and 5.91 eV below the conduction-band bottom. It takes more than one electron at once, but there the charge −1 lies 0.01 eV higher, so near that a negative U isn't shown. No positive state was found to be stable in the gap.", "Counting from the valence-band top, the study from r²SCAN's energies, in HSE06's gap of 7.4 eV, has (0/−1) at 2.05 eV; (−1/−2) at 2.29 eV. That puts (0/−1) 5.35 eV and (−1/−2) 5.10 eV below HSE06's conduction-band bottom.", "At a charge of −2, it has 2 B at 1.46 to 1.51 Å, and one O atom has moved 0.8 Å away from it. At a charge of 0, it has 1 B at 1.51 Å and 1 O at 1.52 Å, and one O atom has moved 0.7 Å away from it.", "At a charge of 0, DD-RSH-CAM leaves a force of 1.7 eV/Å, net of any in the perfect cell, on an atom, so that state might gain up to some tenths of an eV by relaxing.", "Much of the conduction-band bottom lies on La, whose 4f levels r²SCAN misplaces, so the defect's levels are less sure than usual. No run was made at a positive charge, since the search stops where PBEsol shows no level of the defect's own for more holes, so such a state isn't ruled out.", "Another form of this crystal is 5 meV per atom lower, so this one may be unstable to a distortion that this supercell can't hold."]}, "run_times": {"this_property": ["Our DFT code, r²SCAN DFPT permittivity and Born charges with their ground state (20 atoms, 48 k-points, further k-points of its own for the field's response): 9 s on 16 vCPUs (AMD EPYC).", "Our DFT code, RPA@r²SCAN dielectric matrix at one q-point with its ground state (20 atoms, 3 k-points, 881 empty bands, 150 eV screening cutoff): 17 s on 16 vCPUs (AMD EPYC).", "Our DFT code, DD-RSH-CAM single point (20 atoms, 3×3×3 k-mesh): 39 s on 16 vCPUs (AMD EPYC).", "Our DFT code, DD-RSH-CAM's screened stand-in single point with band energies (20 atoms, 3×3×3 k-mesh, bands at 2 k-points): 55 s on 16 vCPUs (AMD EPYC).", "Our DFT code, r²SCAN single point (20 atoms, 48 k-points): 12 s on 4 vCPUs (AMD EPYC).", "Our DFT code, HSE06 single point with band energies (20 atoms, 3×3×3 k-mesh, bands at 2 k-points): 50 s on 16 vCPUs (AMD EPYC).", "Our DFT code, r²SCAN single point with band energies (20 atoms, 100 k-points, bands at 4 k-points): 13 s on 4 vCPUs (AMD EPYC).", "Our DFT code, r²SCAN DFPT Γ-point phonons, permittivity and Born charges with their ground state (20 atoms, 48 k-points, further k-points of its own for the field's response): 25 s on 16 vCPUs (AMD EPYC).", "pydefect, finite-size charge corrections, 8 runs: 2 to 3 s each on 4 vCPUs (AMD EPYC), summing to 23 s.", "Its runs, timed or not, include those on the perfect crystal, and the semilocal search for the defect's structures."]}}